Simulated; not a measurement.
{"formula": "CoMnCr2O6", "space_group": "R3", "property": "effective masses", "method": {"name": "r²SCAN+U without spin–orbit coupling or phonons, as the bare bands' conductivity masses, averaged over each edge's carriers at 300 K", "program": "The DFT code and BoltzTraP2 26.3.1"}, "notes": ["A carrier's mass is the harmonic mean over directions.", "The distance to the next band is the least at one k-point, among the states within 0.1 eV of the edge.", "A density-of-states mass is that of one band with both spins which would hold as many carriers.", "The moments are held in their order, which a real crystal may have lost at 300 K. Another order, even of nearly the same energy, can halve or double a heavy mass.", "These masses can depend strongly on the U, and with the same U two codes differed by a quarter in one of our tests. Real carriers in such a crystal may hop as small polarons, which are left out.", "Coordinates of k are in the reciprocal axes of the conventional cell.", "The remaining notes are on the crystal's structure and ground state.", "In our tests on oxides, the gap in r²SCAN with a U missed measured ones by 0.5 eV on average, and was about as often too wide as too narrow.", "r²SCAN+U can choose the wrong magnetic order, or give one to a crystal that really has none."], "caution": "Some of these results are doubtful; see the notes after them.", "values": {"electron_mass_mₑ": 9.8, "electron_masses_by_direction_mₑ": {"in the ab plane": 7.5, "along c": 27}, "electron_density_of_states_mass_mₑ": 13, "effective_density_of_conduction_states_at_300_K_per_cm3": 1.2e+21, "conduction_bottom_at": "zone-boundary point k = (0, 0.5, 1)", "distance_to_the_next_conduction_band_of_its_spin_eV": 0.1, "distance_to_the_conduction_bottom_of_the_other_spin_eV": 0.86, "hole_mass_mₑ": 5.5, "hole_masses_by_direction_mₑ": {"in the ab plane": 4.4, "along c": 11}, "hole_density_of_states_mass_mₑ": 8.9, "effective_density_of_valence_states_at_300_K_per_cm3": 6.6e+20, "valence_top_at": "zone-boundary point k = (0, 0.5, 1)", "distance_to_the_next_valence_band_of_its_spin_eV": 0.02, "distance_to_the_valence_top_of_the_other_spin_eV": 0.67}, "structure": {"cell": {"a": 4.991, "c": 13.526}, "sites": [["Co", "3a", 0, 0, 0], ["Mn", "3a", 0, 0, 0.486], ["Cr", "3a", 0, 0, 0.2886], ["Cr", "3a", 0, 0, 0.7948], ["O", "9b", 0.0157, 0.3003, 0.3919], ["O", "9b", 0.021, 0.6742, 0.5528]], "relaxed_in": "r²SCAN+U (U = 2.3 eV on Co, 1.7 eV on Mn and 1 eV on Cr)", "starting_structure": "a calculated one from the Alexandria database"}, "ground_state": {"method": "r²SCAN+U", "program": "dft", "energy_above_hull_meV_per_atom": 27, "magnetic_order": "ferrimagnetic"}, "notes_on_the_results": {"notes": ["HSE06 puts the valence top near k = (0.56, −0.44, 0.67), so the holes' masses may differ from these.", "The gap of these bands, 1.57 eV, is well under HSE06's, 2.62, but HSE06 can overstate the gaps of such compounds, so either may be the nearer."], "on_the_method": {"known_error": "We have no test on magnets or on bands as narrow as its electrons' and holes', whose masses depend strongly on the functional and the U, and whose real carriers often hop as small polarons."}}, "run_times": {"this_property": ["r²SCAN+U single point with band energies, 5 runs (10 atoms, 432 k-points, spin-polarised): from 16 s (bands at 112 k-points) to 28 s (bands at 320 k-points) on 16 vCPUs (AMD EPYC), summing to 1.9 min.", "r²SCAN+U single point with band energies (10 atoms, 432 k-points, bands at 1 k-point, spin-polarised): 35 s on 4 vCPUs (AMD EPYC).", "BoltzTraP2, band interpolation and Boltzmann transport (10 atoms, 6 bands, 432 irreducible k-points): 15 s on 4 vCPUs (AMD EPYC).", "Together these used 33 vCPU-minutes."]}}